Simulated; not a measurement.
{"formula": "La2Pd6BAs", "space_group": "R-3m", "property": "Bader charges", "method": {"name": "r²SCAN, with Bader's analysis of the density", "program": "our DFT code", "known_error": "In our tests on over 100 crystals, our DFT code's and VASP's mean charges of an element differed by 0.01 e in the median, and by about 0.3 e at most, in perchlorates, where our DFT code's match a calculation with all the electrons."}, "notes": ["A Bader charge is not an oxidation state: in a salt it's usually smaller, and in an alloy it also counts how the atoms share the space.", "Our own script averages the atoms' charges, and gives any maximum of the density on a bond between two like atoms of a non-metal or metalloid to those atoms.", "Electrons between the atoms, as in an electride, count as an atom's unless the density has a maximum there."], "values": {"mean_charges_e": {"La": 1.62, "Pd": -0.48, "B": 0.19, "As": -0.55}, "mean_basin_volumes_Å3": {"La": 21.4, "Pd": 19.3, "B": 6.1, "As": 19.7}}, "structure": {"cell": {"a": 5.765, "c": 19.247}, "sites": [["La", "6c", 0, 0, 0.2247], ["Pd", "18h", 0.1642, 0.8358, 0.6039], ["B", "3a", 0, 0, 0], ["As", "3b", 0, 0, 0.5]], "relaxed_in": "r²SCAN", "starting_structure": "a calculated one from the Alexandria database"}, "ground_state": {"method": "r²SCAN", "program": "our DFT code", "energy_above_hull_meV_per_atom": 48, "magnetic_order": "none"}, "run_times": {"this_property": ["Our DFT code, r²SCAN single point with Bader charges (10 atoms, 675 k-points): 40 s on 4 vCPUs (AMD EPYC)."]}}